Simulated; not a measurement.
{"formula": "Zr3TiO8", "space_group": "I-42m", "property": "spin–orbit splittings at the band edges", "method": {"name": "r²SCAN with spin–orbit coupling", "program": "dft", "known_error": "In our tests on 11 semiconductors with no atom heavier than tellurium, r²SCAN's split-off energies were typically 5% under the measured ones (in Carrier and Wei, arXiv:cond-mat/0403409), while its gaps are usually too narrow, and its spin splittings have had only one test against measurement (Sakano et al., arXiv:1205.3005)."}, "notes": ["The bands, and so the gap, were made self-consistent with spin–orbit coupling, with no atom moved.", "Coordinates of k are in the reciprocal axes of the conventional cell.", "The remaining notes are on the crystal's structure and ground state.", "In a wide-gap oxide of Ti, V, Nb, Ta, Mo or W, the gap in r²SCAN is typically 0 to 15% below the measured edge of absorption, by our tests."], "structure": {"cell": {"a": 5.041, "c": 10.46}, "sites": [["Zr", "2a", 0, 0, 0], ["Zr", "4d", 0, 0.5, 0.25], ["Ti", "2b", 0, 0, 0.5], ["O", "8i", 0.2074, 0.2074, 0.157], ["O", "8i", 0.2222, 0.2222, 0.4084]], "relaxed_in": "r²SCAN", "starting_structure": "a calculated one from the Materials Project"}, "values": {"r²SCAN_gap_without_the_coupling_eV": 3.88, "r²SCAN_gap_with_the_coupling_eV": 3.87, "valence_top_at": "zone-boundary point k = (0, 0, 1)", "conduction_bottom_at": "zone-boundary point k = (0.5, 0.5, 0)", "valence_spin_splitting_meV": 0, "conduction_spin_splitting_meV": 0, "conduction_spin_splitting_coefficient_α_eV_Å": "under 0.05"}, "ground_state": {"method": "r²SCAN", "program": "dft", "energy_above_hull_meV_per_atom": 22, "magnetic_order": "none"}, "notes_on_the_results": {"notes": ["Without the coupling, neither edge is a threefold level that lies clear of the other bands, so no split-off energy is given.", "Spins at the valence edge: the band's two branches lie within 1 meV of each other. At the zone-boundary point k = (0, 0, 1) the level is fourfold, or nearly, so no one Rashba coefficient describes it.", "Spins at the conduction edge: the band's two branches lie within 1 meV of each other. Near the zone-boundary point k = (0.5, 0.5, 0) they have no splitting that is linear in k, or one with a coefficient under 0.05 eV Å."]}, "run_times": {"this_property": ["r²SCAN+SOC single point with band energies (12 atoms, 75 k-points, with a search for the band edges): 45 s on 16 vCPUs (AMD EPYC)."]}}